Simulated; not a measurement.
{"formula": "Na2AuP", "space_group": "Cmcm", "property": "effective masses", "method": {"name": "r²SCAN without spin–orbit coupling or phonons, as the bare bands' conductivity masses, averaged over each edge's carriers at 300 K", "program": "The DFT code and BoltzTraP2 26.3.1", "known_error": "In our tests against HSE06 with spin–orbit coupling, r²SCAN's mean masses were 8% off for the electrons of 12 semiconductors and 13% off for the holes of nine, which were mostly too light."}, "notes": ["A carrier's mass is the harmonic mean over directions.", "The distance to the next band is the least at one k-point, among the states within 0.1 eV of the edge.", "Spin–orbit coupling on its heavy atoms can change the masses markedly.", "Coordinates of k are in the reciprocal axes of the conventional cell.", "The remaining notes are on the crystal's structure and ground state.", "With spin–orbit coupling a gap in r²SCAN is usually too narrow, so it needn't be nearer the real one than the gap without."], "values": {"electron_mass_mₑ": 0.18, "electron_masses_by_direction_mₑ": {"along c": 0.078, "along a": 0.51, "along b": 0.63}, "electron_density_of_states_mass_mₑ": 0.3, "effective_density_of_conduction_states_at_300_K_per_cm3": 4.1e+18, "conduction_bottom_at": "Γ", "distance_to_the_next_conduction_band_eV": 0.53, "hole_mass_mₑ": 0.63, "hole_masses_by_direction_mₑ": {"along c": 0.38, "along a": 0.68, "along b": 1.4}, "hole_density_of_states_mass_mₑ": 0.68, "effective_density_of_valence_states_at_300_K_per_cm3": 1.4e+19, "valence_top_at": "zone-boundary point k = (1, 0, 0)", "distance_to_the_next_valence_band_eV": 0.13}, "structure": {"cell": {"a": 8.644, "b": 6.858, "c": 5.755}, "sites": [["Na", "8g", 0.1785, 0.3526, 0.25], ["Au", "4a", 0, 0, 0], ["P", "4c", 0, 0.7194, 0.25]], "relaxed_in": "r²SCAN", "starting_structure": "a calculated one, made by putting other elements into a structure from the Materials Project or the Crystallography Open Database and relaxing it with the learned potential PET-OMat"}, "ground_state": {"method": "r²SCAN", "program": "dft", "energy_above_hull_meV_per_atom": 0, "magnetic_order": "none"}, "notes_on_the_results": {"notes": ["The remaining notes are on the crystal's structure and ground state.", "At its size, the gap in r²SCAN is typically 20 to 40% too narrow, by our tests, and can be under half the real one."]}, "run_times": {"this_property": ["r²SCAN single point with band energies (8 atoms, 144 k-points, bands at 58 k-points): 9 s on 4 vCPUs (AMD EPYC).", "r²SCAN single point with band energies, 5 runs (8 atoms, 144 k-points): from 7 s (bands at 224 k-points) to 11 s (bands at 320 k-points) on 16 vCPUs (AMD EPYC), summing to 46 s.", "BoltzTraP2, band interpolation and Boltzmann transport (8 atoms, 3 bands, 745 irreducible k-points): 32 s on 4 vCPUs (AMD EPYC).", "Together these used 15 vCPU-minutes."]}}